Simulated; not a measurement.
{"formula": "MnRh2O4", "space_group": "Fd-3m", "property": "dielectric response", "method": {"name": "r²SCAN+U (U = 1.7 eV on Mn) finite displacements for the vibrations and the Born charges, by forces and Berry phases, and HSE06 perturbation theory for the electronic permittivity, at 0 K, in its magnetic order", "program": "dft", "known_error": "In our tests of this method on magnetic insulators in which HSE06 gave a value, most of them with a U, the electronic permittivity was typically 5% from the measured one (12 crystals, whose mean errors reached 10%), and the static one typically 7% (15, many measured at room temperature, whose mean errors reached 21%)."}, "notes": ["Perturbation theory here doesn't take r²SCAN with spin, so the electronic permittivity is HSE06's, on the same structure.", "The indices and the reflectance, at normal incidence, hold well below the gap and above the vibrations, and the polarisability is by Clausius and Mossotti's relation.", "Tensors have x along a and y in the plane of a and b, and a Born tensor is that of the atom at its site's listed position, with a row for each direction of the field.", "The listed frequencies are harmonic, at Γ and transverse, with each degenerate set given once. Stability away from Γ wasn't calculated.", "The remaining notes are on the crystal's structure and ground state.", "In our tests on oxides, the gap in r²SCAN with a U missed measured ones by 0.5 eV on average, and was about as often too wide as too narrow.", "r²SCAN+U can choose the wrong magnetic order, or give one to a crystal that really has none."], "caution": "Some of these results are doubtful; see the notes after them.", "structure": {"origin_choice": 2, "cell": {"a": 8.634}, "sites": [["Mn", "8a", 0.125, 0.125, 0.125], ["Rh", "16d", 0.5, 0.5, 0.5], ["O", "32e", 0.2627, 0.2627, 0.2627]], "relaxed_in": "r²SCAN+U (U = 1.7 eV on Mn)", "starting_structure": "a calculated one from the Materials Project"}, "values": {"static_permittivity": 9.52, "electronic_permittivity": 5.76, "ionic_permittivity": 3.76, "refractive_index": 2.4, "principal_refractive_indices": [2.4, 2.4, 2.4], "birefringence": 0.0, "reflectance_below_the_gap": 0.17, "electronic_polarisability_Å3_per_formula_unit": 11.8, "static_permittivity_tensor": [[9.52, 0, 0], [0, 9.52, 0], [0, 0, 9.52]], "electronic_permittivity_tensor": [[5.76, 0, 0], [0, 5.76, 0], [0, 0, 5.76]], "born_charges_e": [{"site": "Mn", "mean": 2.43}, {"site": "Rh", "mean": 2.78, "tensor": [[2.78, 0.66, 0.66], [0.66, 2.78, 0.66], [0.66, 0.66, 2.78]]}, {"site": "O", "mean": -2.0, "tensor": [[-2.0, 0.02, 0.02], [0.02, -2.0, 0.02], [0.02, 0.02, -2.0]]}], "infrared_active_frequencies_cm-1": [185, 302, 514, 553], "permittivity_that_each_adds": [0.87, 0.17, 2.36, 0.36], "other_optical_frequencies_cm-1": [175, 178, 282, 378, 447, 459, 468, 474, 494, 538, 586, 602], "highest_polar_longitudinal_frequency_cm-1": 635}, "ground_state": {"method": "r²SCAN+U", "program": "dft", "energy_above_hull_meV_per_atom": 0, "magnetic_order": "antiferromagnetic"}, "notes_on_the_results": {"notes": ["Of the 3.76 that the ions add to the mean permittivity, 2.36 comes from the vibration at 514 cm⁻¹ (kinetic energy 78% O and 21% Rh), 0.87 from that at 185 cm⁻¹ (68% Mn and 26% Rh) and 0.36 from that at 553 cm⁻¹ (91% O). The polar vibrations' mean frequency, weighted by what each adds and taken over inverse squares, is 318 cm⁻¹.", "The lowest optical vibration's kinetic energy is 84% Rh and 16% O, and the highest one's 100% O.", "Where the gap without exact exchange is narrow or closed, as it is here, HSE06's electronic permittivity can be far off.", "The structure's symmetry forbids piezoelectricity.", "For comparison, the crystal was relaxed again and calculated wholly in PBEsol, with a U of 3.9 eV on Mn. Its volume there is 1.0% smaller. That gives a mean electronic permittivity of 8.53 and a static one of 12.1, with the lowest vibration at 172 cm⁻¹. That relaxation, and any run in PBEsol with phonons or Berry phases, count in this record's times, but not in its values."]}, "run_times": {"this_property": ["r²SCAN+U finite-difference Γ-point phonons with their ground state (14 atoms, 5×5×5 k-mesh, spin-polarised): 2.9 min on 16 vCPUs (AMD EPYC).", "r²SCAN+U single point with Berry-phase polarisation, 2 runs (14 atoms, 6×6×6 k-mesh, spin-polarised): 76 s to 2.5 min each on 4 vCPUs (AMD EPYC).", "r²SCAN+U single point with Berry-phase polarisation, 3 runs (14 atoms, 6×6×6 k-mesh, spin-polarised): 72 to 76 s each on 16 vCPUs (AMD EPYC), summing to 3.7 min.", "HSE06 single point (14 atoms, 4×4×4 k-mesh, spin-polarised): 44 s on 16 vCPUs (AMD EPYC).", "HSE06 DFPT permittivity and Born charges with their ground state (14 atoms, 4×4×4 k-mesh, 4×4×4 k-mesh for the field's response in a reduced basis, 2×2×2 k-mesh for the exact exchange in that response, spin-polarised): 9.2 min on 32 vCPUs (AMD EPYC).", "PBEsol+U single point, 2 runs (14 atoms, spin-polarised): 10 s (4×4×4 k-mesh) and 23 s (6×6×6 k-mesh) on 4 vCPUs (Intel Xeon).", "PBEsol+U relaxation (14 atoms, 5×5×5 k-mesh, spin-polarised, 5 steps): 12 s on 4 vCPUs (AMD EPYC 9R45).", "PBEsol+U single point with band energies, 3 runs (14 atoms, 6×6×6 k-mesh, spin-polarised): from 13 s (bands at 26 k-points) to 32 s (bands at 47 k-points) on 4 vCPUs, summing to 67 s.", "PBEsol+U DFPT Γ-point phonons, permittivity and Born charges with their ground state (14 atoms, 5×5×5 k-mesh, 6×6×6 k-mesh for the field's response in a reduced basis, spin-polarised): 2.8 min on 16 vCPUs (AMD EPYC).", "Together these used 8.0 vCPU-hours."]}}